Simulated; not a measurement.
{"formula": "Nb2VB6", "space_group": "P6/mmm", "property": "orbital make-up of the electronic states", "method": {"name": "r²SCAN, with Löwdin's projections of the states", "program": "our DFT code", "known_error": "In our tests on 61 crystals, our DFT code and VASP agreed within 0.05 eV on a centre and 1 point on a share nine times in ten, but another choice of orbitals often changes a share by 10 to 60% of itself, and typically moves a centre by 0.1 eV, or by 0.3 for an early metal's d and 0.7 for a metal's p."}, "notes": ["Our DFT code projects the states on free atoms' orbitals, made orthogonal by Löwdin's method, and our own script averages over energy, so counts and shares are approximate.", "A shell's centre is the mean energy of the middle 80% of its filled states, over all its element's atoms, and its marks are the means around their 10% and 90% points. Its count includes its share of the bonds, so a formally empty shell has one too.", "Energies are from the Fermi level, and states are counted down to −17 eV. A shell may have gaps between its marks, so its centre is a mean and needn't be a level. Weight in a distant band can pull a mark far out, and the centre too.", "Densities of states are of both spins, and are converged to about 5%, except beside narrow peaks and in dips. Those at the Fermi level are averaged over about 0.1 eV, so beside a steep edge they take in its tail.", "The rest of the states lies in shells that aren't named, such as most elements' outer s, or in no orbital, as between the atoms. Most metals' empty p shells aren't projected on, so their neighbours' counts and shares take in part of that weight.", "The remaining notes are on the crystal's structure and ground state.", "r²SCAN can give a metal moments that are too large, or that the real one lacks, and can choose the wrong order."], "values": {"filled_shells": {"Nb 4d": {"electrons_per_atom": 4.1, "centre_eV": -4.63, "lower_mark_eV": -10.1, "upper_mark_eV": -1.0}, "V 3d": {"electrons_per_atom": 3.9, "centre_eV": -2.73, "lower_mark_eV": -6.9, "upper_mark_eV": -0.3}, "B 2p": {"electrons_per_atom": 2.5, "centre_eV": -6.08, "lower_mark_eV": -10.7, "upper_mark_eV": -3.2}}, "states_at_the_fermi_level_per_eV_per_atom": 0.29, "mean_states_per_eV_per_atom_in_ranges_from_the_fermi_level": {"−1.5 to 0 eV": 0.23, "−0.3 to 0 eV": 0.27, "0 to 0.3 eV": 0.32, "0 to 1.5 eV": 0.43}, "shares_at_the_fermi_level_percent": {"V 3d": 41, "Nb 4d": 39, "B 2p": 17, "the rest": 2}, "states_at_the_fermi_level_per_eV_per_atom_of_its_element": {"Nb 4d": 0.51, "V 3d": 1.08, "B 2p": 0.074}}, "structure": {"cell": {"a": 5.296, "c": 3.284}, "sites": [["Nb", "2c", "1/3", "2/3", 0], ["V", "1a", 0, 0, 0], ["B", "6k", 0.3284, 0, 0.5]], "relaxed_in": "r²SCAN", "starting_structure": "a calculated one from the Alexandria database"}, "ground_state": {"method": "r²SCAN", "program": "our DFT code", "energy_above_hull_meV_per_atom": 21, "magnetic_order": "antiferromagnetic"}, "notes_on_the_results": {"notes": ["Within 1.5 eV of the Fermi level the density of states, per eV and atom and averaged over about 0.1 eV, is highest (0.50) at +1.05 eV. Within 1.5 eV of the Fermi level it is lowest (0.062) at the lower end of that range."]}, "run_times": {"this_property": ["Our DFT code, r²SCAN single point with density of states (18 atoms, 308 k-points, 1,820-point k-mesh for the density of states, spin-polarised): 40 s on 16 vCPUs (Intel Xeon)."]}}